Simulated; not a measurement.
{"formula": "La2CuO4", "space_group": "I4/mmm", "property": "Bader charges", "method": {"name": "r²SCAN, with Bader's analysis of the density", "program": "our DFT code", "known_error": "In our tests on over 100 crystals, our DFT code's and VASP's mean charges of an element differed by 0.01 e in the median, and by about 0.3 e at most, in perchlorates, where our DFT code's match a calculation with all the electrons."}, "notes": ["Sites are numbered by element in the order of the structure's list, and are given only where an element's atoms differ by 0.05 e or more.", "A Bader charge is not an oxidation state: in a salt it's usually smaller, and in an alloy it also counts how the atoms share the space.", "Our own script averages the atoms' charges, and gives any maximum of the density on a bond between two like atoms of a non-metal or metalloid to those atoms.", "The remaining notes are on the crystal's structure and ground state.", "A measured crystal that otherwise matches it is reported with a distortion to a lower symmetry, which the calculated one lacks.", "r²SCAN can choose the wrong magnetic order, or give one to a crystal that really has none."], "caution": "The crystal's structure or ground state is in some doubt; see the notes after the results.", "structure": {"cell": {"a": 3.778, "c": 13.206}, "sites": [["La", "4e", 0, 0, 0.3613], ["Cu", "2a", 0, 0, 0], ["O", "4c", 0, 0.5, 0], ["O", "4e", 0, 0, 0.1849]], "relaxed_in": "r²SCAN", "starting_structure": "a calculated one from the Materials Project"}, "values": {"mean_charges_e": {"La": 2.11, "Cu": 1.14, "O": -1.34}, "charges_of_unlike_sites_e": {"O1": -1.28, "O2": -1.39}, "mean_basin_volumes_Å3": {"La": 17.9, "Cu": 8.2, "O": 12.5}}, "ground_state": {"method": "r²SCAN", "program": "our DFT code", "energy_above_hull_meV_per_atom": 29, "magnetic_order": "antiferromagnetic"}, "notes_on_the_results": {"notes": ["The remaining notes are on the crystal's structure and ground state.", "The crystal lies 29 meV per atom above another structure of this formula, one from the Materials Project in space group I4/mmm too but with its atoms arranged differently.", "Without a U, the gap in r²SCAN of a compound with moments on an open d shell can be several times too narrow."]}, "run_times": {"this_property": ["Our DFT code, r²SCAN single point with Bader charges (14 atoms, 200 k-points, spin-polarised): 10 s on 16 vCPUs (AMD EPYC)."]}}